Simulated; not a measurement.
{"formula": "C16H13BrO2", "space_group": "P2_1", "property": "refractive index and optical absorption", "method": {"name": "r²SCAN+rVV10 by independent particles, moved to HSE06's gap, without excitons, local fields, phonons or spin–orbit coupling", "program": "dft", "known_error": "In our tests on three crystals of molecules or rare-gas atoms the refractive index was 6 to 9% too high, partly because their relaxed cells are denser than the measured ones."}, "notes": ["Local fields, which are strong in a molecule or a molecular ion, would lower the index most along its bonds, and can halve the birefringence, though they hardly changed a carbonate's.", "The onsets rest on HSE06's gap, which is too narrow in such crystals, and leave out excitons, which lower a real edge and so take back much of that error, or reverse it. In our two tests, that gap lay 0.3 and 0.4 eV above the measured edge of absorption.", "Coordinates of k are in the reciprocal axes of the conventional cell.", "The remaining notes are on the crystal's structure and ground state.", "In a crystal of molecules, the gap in r²SCAN+rVV10 was typically 35 to 45% narrower than by G₀W₀ in our tests."], "structure": {"cell": {"a": 9.611, "b": 5.378, "c": 12.982, "beta": 109}, "sites": [["C", "2a", 0.0235, 0.0201, 0.2589], ["C", "2a", 0.1042, 0.8403, 0.2349], ["C", "2a", 0.1246, 0.0264, 0.0638], ["C", "2a", 0.1567, 0.8356, 0.1413], ["C", "2a", 0.1778, 0.0195, 0.977], ["C", "2a", 0.2434, 0.6378, 0.1272], ["C", "2a", 0.2656, 0.8226, 0.9622], ["C", "2a", 0.2734, 0.6397, 0.3833], ["C", "2a", 0.2862, 1.0054, 0.7896], ["C", "2a", 0.2965, 0.6322, 0.0401], ["C", "2a", 0.2976, 0.4087, 0.4494], ["C", "2a", 0.3221, 0.8175, 0.8689], ["C", "2a", 0.3383, 0, 0.7018], ["C", "2a", 0.4129, 0.6239, 0.8557], ["C", "2a", 0.4277, 0.8065, 0.69], ["C", "2a", 0.465, 0.6183, 0.7678], ["H", "2a", 0.0137, 0.684, 0.7902], ["H", "2a", 0.0573, 0.1832, 0.0705], ["H", "2a", 0.1504, 0.1733, 0.9202], ["H", "2a", 0.216, 0.1589, 0.7949], ["H", "2a", 0.2117, 0.3937, 0.4871], ["H", "2a", 0.2706, 0.4852, 0.1847], ["H", "2a", 0.2864, 0.2456, 0.3972], ["H", "2a", 0.308, 0.1482, 0.6421], ["H", "2a", 0.364, 0.4748, 0.0345], ["H", "2a", 0.4057, 0.4109, 0.511], ["H", "2a", 0.444, 0.4736, 0.9143], ["H", "2a", 0.4665, 0.8014, 0.6205], ["H", "2a", 0.4659, -0.0344, 0.2405], ["O", "2a", 0.1398, 0.6323, 0.3019], ["O", "2a", 0.3549, 0.8154, 0.3951], ["Br", "2a", 0.0299, 0.5115, 0.6147]], "relaxed_in": "r²SCAN+rVV10", "starting_structure": "a measured one from the Crystallography Open Database"}, "values": {"refractive_index_at_long_wavelengths": 1.87, "electronic_permittivity": 3.56, "refractive_index_at_589_nm": 1.97, "refractive_index_at_589_nm_by_polarisation": {"at 42° from a": 1.67, "along b": 1.85, "at 23° from c": 2.41}, "birefringence_at_long_wavelengths": 0.55, "birefringence_at_589_nm": 0.744, "abbe_number": 9.7, "onset_of_direct_absorption_at_1_per_μm_eV": 3.46, "onset_above_band_gap_eV": 0.1, "onset_of_direct_absorption_at_10_per_μm_eV": 3.46, "direct_absorption_at_589_nm_per_μm": 0, "efficiency_of_an_ideal_solar_cell_0.5_μm_thick_by_direct_absorption_percent": 1.4}, "ground_state": {"method": "r²SCAN+rVV10", "program": "dft", "energy_above_hull_meV_per_atom": 206, "magnetic_order": "none"}, "notes_on_the_results": {"notes": ["Every transition is moved up by 0.64 eV, which makes the least direct gap 3.46 eV, as in HSE06. The band gap in HSE06 is 3.36 eV, and without phonons nothing is absorbed between the two.", "The transition across r²SCAN+rVV10's least direct gap, at a point near k = (0.04, 0.41, −0.49), is allowed: its Kane energy 2|p|²/m is 2.22 eV, as a mean over polarisations. That is summed over the 2 transitions within about 0.03 eV of the lowest. Another strong transition lies only 0.11 eV higher, and isn't counted.", "Some polarisation reaches 1 per μm at 3.46 eV, and at 4.12 eV all of them do, a spread of 0.66 eV. The first polarisation lies at 24° from c and the last at 42° from a, 89° apart. In between, the strongest absorption falls back to 0.00 per μm, at 4.02 eV.", "Up to 10 eV, the mean ε₂, smoothed by 0.1 eV, has peaks of 8.4 at 3.6 eV, 1.3 at 4.6 eV, 2.9 at 5.6 eV and 1.5 at 7.7 eV.", "The mean indices, the absorption, its onsets and the efficiency are from n and k averaged over the three principal polarisations, whose permittivities are the eigenvalues of the complex tensor. The electronic permittivity is the mean of those eigenvalues in the static limit, and so needn't be the mean index squared.", "At photon energies where a polarisation has a negative ε₁ and an ε₂ under 0.05, it reflects light and hardly absorbs it, so its k counts as zero in the absorption, the onsets and the efficiency.", "The remaining notes are on the crystal's structure and ground state.", "Its volume ends 8% smaller than in the measured structure from which it began. The calculation leaves out thermal and zero-point expansion."]}, "run_times": {"this_property": ["HSE06 single point with band energies (64 atoms, 18 k-points, bands at 8 k-points): 35 s on 32 vCPUs (AMD EPYC).", "r²SCAN+rVV10 single point with independent-particle optics (64 atoms, 32 k-points, 16-point k-mesh for the optics, 250 bands, k·p interpolation between the k-points): 48 s on 16 vCPUs (AMD EPYC).", "r²SCAN+rVV10 single point with independent-particle optics (64 atoms, 32 k-points, 1 k-point for the optics, 90 empty bands): 53 s on 16 vCPUs (Intel Xeon).", "Together these used 46 vCPU-minutes."]}}